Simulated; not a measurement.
{"formula": "La3Mg3TlIn2", "space_group": "P-62m", "property": "relaxed structure and formation energy", "method": {"name": "r²SCAN", "program": "our DFT code", "known_error": "On alloys and other crystals with few anions or none in our tests, it missed measured formation enthalpies by 0.05 eV per atom and volumes by 1.5% on average. Its competing phases and elements may have used any of our builds. Put on one zero, their energies agreed within 0.13 meV per atom in nine of ten, but about one magnetic run in fifty ended in another state."}, "notes": ["A learned potential took the relaxation's first steps, and DFT finished it. No distortion of lower symmetry was looked for, except any that an order of spins or orbitals brings, so the crystal may be unstable against one.", "The values with spin–orbit coupling rest on a further run, with no atom moved. All the others leave it out. In our tests on six compounds, our DFT code and VASP differed by 0.01 eV per atom on average in the coupling's effect on the formation energy.", "The hull is built from a list of measured and predicted phases of these elements, in the same method. Most of those were relaxed by a learned potential and then loosely by DFT, which in a few left the potential's cell as it was.", "Without spin–orbit coupling, which lowers free atoms of Tl, Pb, Bi and Po, the cohesive energy is too high.", "The states at the Fermi level are averaged over about 0.1 eV.", "Our list of phases has no other structure of this formula, so none was compared."], "values": {"formation_energy_eV_per_atom": -0.522, "energy_above_hull_meV_per_atom": 1, "cohesive_energy_eV_per_atom": 3.17, "band_gap_eV": 0.0, "states_at_fermi_level_per_eV_per_atom": 0.13, "unenhanced_sommerfeld_coefficient_mJ_per_K2_per_mol_of_atoms": 0.31, "density_g_per_cm3": 5.94, "volume_Å3_per_atom": 28.71, "magnetic_order": "none", "formation_energy_with_spin_orbit_eV_per_atom": -0.538, "band_gap_with_spin_orbit_eV": 0.0, "states_at_fermi_level_with_spin_orbit_per_eV_per_atom": 0.14, "dimensions_of_bonding": 3, "is_polar": false, "nearest_neighbours_Å": {"Mg–In": 3.04, "Mg–Tl": 3.08, "La–Tl": 3.34}, "neighbours": {"La": "1 Tl at 3.34 Å, 4 In at 3.37 Å, 6 Mg (2 at 3.56 and 4 at 3.78 Å) and 4 La at 4.05 Å", "Mg": "2 In at 3.04 Å, 2 Tl at 3.08 Å, 2 Mg at 3.29 Å and 6 La (2 at 3.56 and 4 at 3.78 Å)", "Tl": "6 Mg at 3.08 Å and 3 La at 3.34 Å", "In": "3 Mg at 3.04 Å and 6 La at 3.37 Å"}, "lowest_mixture_of_other_formulas": [{"formula": "LaMgIn", "space_group": "P-62m", "share_of_atoms": 0.667, "formation_energy_eV_per_atom": -0.542, "structure_is_by_analogy": true}, {"formula": "LaMgTl", "space_group": "P-62m", "share_of_atoms": 0.333, "formation_energy_eV_per_atom": -0.483, "structure_is_from": "the Materials Project"}], "energy_above_that_mixture_meV_per_atom": 1}, "structure": {"cell": {"a": 7.849, "c": 4.842}, "sites": [["La", "3f", 0.4253, 0, 0], ["Mg", "3g", 0.7581, 0, 0.5], ["Tl", "1a", 0, 0, 0], ["In", "2d", "1/3", "2/3", 0.5]], "relaxed_in": "r²SCAN", "before_relaxation": {"source": "a calculated one from the Open Quantum Materials Database", "space_group": "P-62m", "cell": {"a": 7.832, "c": 4.845}, "sites": [["La", "3f", 0.4282, 0, 0], ["Mg", "3g", 0.7575, 0, 0.5], ["Tl", "1a", 0, 0, 0], ["In", "2d", "1/3", "2/3", 0.5]]}}, "notes_on_the_results": {"notes": ["The formation energy is relative to double hcp La, hcp Mg, hcp Tl and tetragonal In.", "No lower state came from starting with parallel spins.", "It has no gap, as the valence and conduction bands overlap, by at least 0.24 eV.", "With spin–orbit coupling it has no gap, as the valence and conduction bands overlap by at least 0.29 eV. Without it there is none, as they overlap by at least 0.24 eV. The two overlaps come from different k-points, so a change in them needn't all be the coupling's."]}, "run_times": {"relaxation_and_ground_state": ["The learned potential PET-MAD, first guess at the structure, which DFT may not use (9 atoms): 11 s on 4 vCPUs (AMD EPYC).", "Our DFT code, r²SCAN single point, 5 runs (9 atoms): from 12 s (200 k-points, light settings) to 32 s (490 k-points) on 4 vCPUs (Intel Xeon), summing to 2.1 min.", "Our DFT code, r²SCAN relaxation (9 atoms, 200 k-points, 5 steps): 30 s on 4 vCPUs (Intel Xeon).", "Our DFT code, r²SCAN single point with band energies, 2 runs (9 atoms, 200 k-points): 14 s (bands at 108 k-points) and 24 s (bands at 256 k-points) on 16 vCPUs (Intel Xeon).", "Our DFT code, r²SCAN single point with band energies, 2 runs (9 atoms, 200 k-points): 20 s (bands at 17 k-points) and 23 s (bands at 14 k-points) on 4 vCPUs (Intel Xeon).", "Our DFT code, r²SCAN single point with density of states (9 atoms, 96 k-points, 768-point k-mesh for the density of states): 31 s on 4 vCPUs (Intel Xeon).", "Our DFT code, r²SCAN+SOC single point with density of states (9 atoms, 96 k-points, 768-point k-mesh for the density of states): 49 s on 16 vCPUs (Intel Xeon).", "Our DFT code, r²SCAN+SOC single point with band energies (9 atoms, 96 k-points, bands at 10 k-points): 17 s on 16 vCPUs (Intel Xeon).", "Together these used 44 vCPU-minutes."]}}